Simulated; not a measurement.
{"case": "La in place of Ni at the interface of NiSi₂(001) on Si(001)", "method": "The results below are calculated by density functional theory, and not measured. Each follows the name of its functional. The learned potential PET-MAD relaxed 120 starting structures. From its lowest, undistorted sites and displacements of the best, r²SCAN in our DFT code (PAW, 500 eV, Gaussian smearing of 0.1 eV) relaxed 14 to 0.02 eV/Å on a shifted 3×3 k-mesh, and gave the listed sites' values on 6×6. The slab has a dipole correction. Its two ends are held, at the distance that PET-MAD's relaxation or else the clean cell gave, unless r²SCAN's stress across it was over 0.3 GPa and so reset that. HSE06, also in our DFT code, ran on the whole cell at r²SCAN's structures. Its value is its difference from r²SCAN on 4×4, added to r²SCAN's. Taking that on 3×3 instead moves the energies and shifts that are given by up to 0.05 eV. For 3 of HSE06's sites our DFT code warned that a state with a gap or unpaired electrons might lie lower, which wasn't pursued. Band edges are the bulk crystal's in the same functional, placed in the cell by the potential at its atoms. For the lower density, only each region's lowest site, and any undistorted rival of a distorted one, were relaxed again by r²SCAN in a wider cell, with spin where they had it and values on 3×3. The meshes leave a change of under about 0.03 eV between the densities unresolved. A site has spin only where a moment is given. Nothing has spin–orbit coupling.", "check_against_measurements": "This method failed its check against measurements: r²SCAN missed 14 segregation and partition energies at silicides and germanides by 0.46 eV (root mean square), against 0.28 eV for guessing zero, though nearly all of those rest on one study each and about half weren't at equilibrium. Its shifts at the lowest site missed 22 measured changes in the effective barrier, mostly at unknown densities of dopant, by 0.26 eV, against 0.29 eV for guessing no change, and had the right sign for only 11 of the 15 that were 0.1 eV or more. No measurement tested the segregation energy from the semiconductor's interior, which site is lowest, the barriers themselves, or any value in HSE06 or at the lower density.", "numerical_checks": "In 24 cases at contacts, r²SCAN single points in VASP came within 0.08 eV of our DFT code's for one segregation energy each and any shift, and a finer k-mesh moved those by up to 0.04 eV. A longer search found no lower site for that energy but for a form of Se in Si that only a dense sheet can take. A slab thinner by a fifth moved four dopants' energies at one contact by up to 0.07 eV from the semiconductor's interior and 0.13 eV from the metal's.", "limits": "This is one ordered interface at 0 K, with one dopant atom in each cell. It has no steps, dislocations, vacancies, clusters or second phases, which can dominate a real sample, and nothing tests whether so much of the dopant would dissolve.", "interface": "Calculated figures here are r²SCAN's, unless another method is named. NiSi₂ (fluorite type, space group Fm-3m, with a = 5.39 Å before straining) is laid with its (001) face on Si(001), and its [1 0 0] direction along the semiconductor's [1 0 0]. The semiconductor has r²SCAN's own lattice, and the contact is strained to fit it, by +1.1% both along that direction and across it. The Si ends in a plane of 4 Si, with 2 bonds between those atoms. The next plane has 4 Ni, and the one over it 8 Si. The bonds from the semiconductor to the contact, up to 1.2 times the sum of the covalent radii, are 12 Si–Ni of 2.35 to 2.36 Å and 4 Si–Si of 2.52 Å. Each Ni atom at the interface has seven Si neighbours. The slab has 30 Å of the semiconductor under 16 Å of the contact. The contact's far face is held on the strained crystal's sites, and is bare. Hydrogen closes every bond of the semiconductor's far face. The learned potential PET-MAD searched over where each crystal ends and how the two lie, with single atoms of Ni and Si added or removed, and r²SCAN relaxed 7 of its lowest structures. The lowest of those was taken. Short anneals with that potential then found no lower arrangement of the same atoms. The search may have missed a lower structure, and kept only abrupt ones, so any mixing or further reaction of the two crystals is left out. The structure wasn't compared with a measured one.", "definitions": "The segregation energy is that of the cell with La on the lowest site found at the interface, less that with it on the lowest found in one side's interior, both in place of Ni. It is negative where the dopant prefers the interface, which reaches from about 3.8 Å under the boundary to 3.8 Å over it. The boundary is the height at which Si, below, meets NiSi₂. The energies in sites count from that lowest site at the interface. Every cell is neutral and has one dopant, so in an interior too the dopants form a sheet. Its carriers can pass to the other side, 1 to 2 nm away, so that reference isn't a bulk crystal's at a set Fermi level. The shift is the doped cell's barrier for electrons less the clean cell's, from the electrostatic potential at the deep atoms of each side, so that it includes any band bending in the first 1 to 2 nm. The barrier for holes changes by as much the other way. A barrier lies between the Fermi level and a band edge of bulk Si, and is negative where the Fermi level is in that band. La was also tried in place of Si or as an interstitial, with DFT only where the potential put that near the lowest. Sites that replace different atoms are compared at the chemical potentials that the crystals Si and NiSi₂ set.", "warnings": ["Some of these results are doubtful; see the notes after them."], "dopant_density_in_1e14_per_cm2": 1.69, "segregation_energy_eV": {"from the interior of NiSi₂": {"r2SCAN": -3.32, "HSE06": -3.38}}, "electron_barrier_shift_eV": {"r2SCAN": -0.26, "HSE06": -0.36}, "lowest_site_at_the_interface": {"relaxed_in": "r2SCAN", "place": "the interface", "sort": "in place of Ni", "height_over_the_boundary_A": -0.5, "neighbours": "12 Si at 2.73 to 3.31 Å and 4 Ni at 2.99 to 3.56 Å", "replaces_atom": 101, "moved_off_that_site_A": 2.9}, "barriers_eV": {"r2SCAN": {"clean": {"for electrons": 0.22, "for holes": 0.56}, "doped": {"for electrons": -0.04, "for holes": 0.82}}, "HSE06": {"clean": {"for electrons": 0.33, "for holes": 0.82}, "doped": {"for electrons": -0.03, "for holes": 1.18}}}, "at_a_lower_density_in_r2SCAN": {"dopant_density_in_1e14_per_cm2": 0.84, "segregation_energy_eV": {"from the interior of NiSi₂": -5.49}, "electron_barrier_shift_eV": -0.21, "neighbours_at_the_interface": "12 Si at 2.86 to 3.27 Å and 4 Ni at 2.97 to 3.57 Å"}, "over_all_sorts_of_site_in_r2SCAN": {"lowest_sort": {"at the interface": "as an interstitial", "inside NiSi₂": "in place of Si"}, "segregation_energy_eV": {"from the interior of NiSi₂": -3.48}, "electron_barrier_shift_eV": -0.26}, "sites": [{"relaxed_in": "r2SCAN", "place": "the interface", "sort": "as an interstitial", "height_over_the_boundary_A": -0.6, "neighbours": "12 Si at 2.75 to 3.22 Å and 5 Ni at 3.00 to 3.67 Å", "counts_as_the_interface": true, "energy_eV": {"r2SCAN": -0.74, "HSE06": -0.8}, "electron_barrier_shift_eV": {"r2SCAN": -0.26, "HSE06": -0.36}}, {"relaxed_in": "r2SCAN", "place": "the interface", "sort": "in place of Ni", "height_over_the_boundary_A": -0.5, "neighbours": "12 Si at 2.73 to 3.31 Å and 4 Ni at 2.99 to 3.56 Å", "replaces_atom": 101, "moved_off_that_site_A": 2.9, "counts_as_the_interface": true, "energy_eV": {"r2SCAN": 0.0, "HSE06": 0.0}, "electron_barrier_shift_eV": {"r2SCAN": -0.26, "HSE06": -0.36}}, {"relaxed_in": "r2SCAN", "place": "the interior of NiSi₂", "sort": "in place of Ni", "height_over_the_boundary_A": 7.7, "neighbours": "8 Si at 2.90 to 3.03 Å and 4 Ni at 3.57 Å", "replaces_atom": 131, "moved_off_that_site_A": 0.8, "largest_move_of_another_atom_A": 0.8, "counts_as_the_interface": false, "energy_eV": {"r2SCAN": 3.32, "HSE06": 3.38}}, {"relaxed_in": "r2SCAN", "place": "the interior of NiSi₂", "sort": "in place of Ni", "height_over_the_boundary_A": 9.2, "neighbours": "8 Si at 2.89 to 3.03 Å and 4 Ni at 3.53 Å", "replaces_atom": 143, "moved_off_that_site_A": 0.8, "largest_move_of_another_atom_A": 0.8, "counts_as_the_interface": false, "energy_eV": {"r2SCAN": 3.45}}, {"relaxed_in": "r2SCAN", "place": "the interior of NiSi₂", "sort": "in place of Si", "height_over_the_boundary_A": 10.7, "neighbours": "6 Ni at 2.50 to 3.62 Å and 10 Si at 2.92 to 3.52 Å", "replaces_atom": 133, "moved_off_that_site_A": 1.0, "largest_move_of_another_atom_A": 1.4, "counts_as_the_interface": false, "energy_eV": {"r2SCAN": 2.74}}], "change_in_an_electrons_potential_energy": {"about": "In r²SCAN, with the dopant on that lowest site: the median over the other atoms in slices of 4 Å, against the deep atoms of Si.", "height_over_the_boundary_A": [-30, -26, -22, -18, -14, -10, -6, -2, 2, 6, 10, 14, 16], "eV": [0.01, 0.01, 0.0, -0.01, -0.03, -0.06, -0.11, -0.1, 0.18, 0.23, 0.26, 0.26, 0.24]}, "structures": {"about": "Cartesian positions in Å, both relaxed in r²SCAN. The doped one has the lowest site at the interface, and began from PET-MAD's relaxed structure. Atoms count from 1.", "cell": [[7.6993, 0.0, 0.0], [0.0, 7.6993, 0.0], [0.0, 0.0, 61.0305]], "boundary_z": 38.14, "held_atoms": [1, 2, 9, 10, 17, 18, 25, 26, 33, 34, 35, 36, 37, 38, 39, 40, 138, 139, 140, 150, 151, 152, 162, 163, 164, 174, 175, 176], "clean": ["Si 1.605 5.766 7.875", "Si 1.954 7.692 9.158", "Si 3.874 3.843 10.519", "Si 3.837 5.768 11.878", "Si 5.762 1.918 13.238", "Si 5.764 3.843 14.598", "Si 7.689 7.693 15.960", "Si 7.689 1.918 17.321", "Si 1.605 1.918 7.873", "Si 1.954 3.842 9.160", "Si 3.874 7.692 10.517", "Si 3.837 1.917 11.878", "Si 5.762 5.768 13.238", "Si 5.764 7.693 14.599", "Si 7.689 3.843 15.959", "Si 7.689 5.768 17.320", "Si 5.455 5.767 7.873", "Si 5.803 7.692 9.158", "Si 0.024 3.843 10.519", "Si 7.687 5.768 11.878", "Si 1.912 1.918 13.238", "Si 1.915 3.843 14.598", "Si 3.840 7.693 15.960", "Si 3.839 1.918 17.321", "Si 5.455 1.919 7.874", "Si 5.803 3.843 9.160", "Si 0.025 7.692 10.517", "Si 7.687 1.918 11.877", "Si 1.912 5.768 13.238", "Si 1.915 7.693 14.599", "Si 3.840 3.843 15.959", "Si 3.839 5.768 17.320", "H 0.132 5.765 7.675", "H 2.170 5.764 6.501", "H 2.172 1.920 6.500", "H 0.132 1.916 7.671", "H 3.982 5.768 7.669", "H 6.023 5.765 6.500", "H 3.982 1.919 7.673", "H 6.021 1.920 6.501", "Si 1.915 5.768 18.681", "Si 1.914 7.693 20.042", "Si 3.839 3.845 21.403", "Si 3.839 5.769 22.766", "Si 5.764 1.919 24.123", "Si 5.764 3.841 25.486", "Si 7.689 -0.001 26.847", "Si 7.689 1.920 28.216", "Si 1.914 5.770 29.558", "Si 1.915 7.683 30.930", "Si 3.839 3.857 32.290", "Si 1.915 1.919 18.682", "Si 1.914 3.844 20.042", "Si 3.839 7.692 21.403", "Si 3.839 1.919 22.762", "Si 5.764 5.769 24.128", "Si 5.764 7.696 25.486", "Si 7.689 3.841 26.847", "Si 7.689 5.769 28.200", "Si 1.914 1.920 29.580", "Si 1.915 3.857 30.930", "Si 3.839 7.684 32.290", "Si 5.764 5.768 18.681", "Si 5.764 7.692 20.042", "Si 7.689 3.845 21.403", "Si 7.689 5.769 22.766", "Si 1.914 1.919 24.123", "Si 1.914 3.841 25.486", "Si 3.839 -0.001 26.847", "Si 3.839 1.920 28.216", "Si 5.764 5.770 29.558", "Si 5.764 7.683 30.930", "Si 7.689 3.857 32.290", "Si 5.764 1.919 18.682", "Si 5.764 3.844 20.042", "Si 7.689 7.692 21.403", "Si 7.689 1.919 22.762", "Si 1.914 5.769 24.128", "Si 1.914 7.696 25.486", "Si 3.839 3.841 26.847", "Si 3.839 5.769 28.200", "Si 5.764 1.920 29.580", "Si 5.764 3.857 30.930", "Si 7.689 7.684 32.290", "Si 3.840 5.770 33.678", "Si 5.764 1.921 34.971", "Si 5.764 3.827 36.367", "Si 7.689 0.737 37.565", "Si 3.839 1.921 33.624", "Si 5.764 5.771 35.049", "Si 5.764 0.015 36.367", "Si 7.689 3.105 37.565", "Si 7.689 5.770 33.678", "Si 1.915 1.921 34.971", "Si 1.915 3.827 36.367", "Si 3.840 0.737 37.565", "Si 7.689 1.921 33.624", "Si 1.915 5.771 35.049", "Si 1.915 0.015 36.367", "Si 3.840 3.104 37.565", "Ni 1.915 0.035 38.733", "Si 3.840 7.684 39.985", "Si 1.915 1.921 40.026", "Ni 7.689 5.771 41.336", "Si 1.915 5.771 42.599", "Si 7.689 7.688 42.652", "Ni 5.764 3.857 43.964", "Ni 1.915 3.807 38.733", "Si 3.840 3.857 39.985", "Si 1.915 5.770 39.889", "Ni 7.689 1.921 41.373", "Si 1.915 1.921 42.646", "Si 7.689 3.854 42.652", "Ni 5.764 7.684 43.964", "Ni 5.764 0.035 38.733", "Si 7.689 7.684 39.985", "Si 5.764 1.921 40.026", "Ni 3.840 5.771 41.336", "Si 5.764 5.771 42.599", "Si 3.840 7.688 42.652", "Ni 1.915 3.857 43.964", "Ni 5.764 3.807 38.733", "Si 7.689 3.857 39.985", "Si 5.765 5.770 39.889", "Ni 3.840 1.921 41.373", "Si 5.764 1.921 42.646", "Si 3.840 3.854 42.652", "Ni 1.915 7.684 43.964", "Si 7.689 3.852 45.272", "Si 5.765 5.771 45.273", "Ni 3.840 1.921 46.573", "Si 5.765 1.921 47.893", "Si 3.840 3.845 47.899", "Ni 1.915 -0.001 49.179", "Si 3.840 7.697 50.515", "Si 1.915 1.921 50.517", "Ni 7.690 5.771 51.781", "Si 1.915 5.771 53.204", "Si 7.689 7.696 53.204", "Ni 5.765 3.846 54.531", "Si 7.689 7.689 45.272", "Si 5.764 1.921 45.265", "Ni 3.840 5.771 46.588", "Si 5.765 5.771 47.899", "Si 3.840 7.696 47.899", "Ni 1.915 3.843 49.179", "Si 3.840 3.844 50.515", "Si 1.915 5.771 50.514", "Ni 7.690 1.921 51.784", "Si 1.915 1.921 53.204", "Si 7.689 3.846 53.204", "Ni 5.765 7.695 54.531", "Si 3.840 3.852 45.272", "Si 1.915 5.771 45.273", "Ni 7.689 1.921 46.573", "Si 1.915 1.921 47.893", "Si 7.689 3.845 47.899", "Ni 5.765 -0.001 49.179", "Si 7.689 7.697 50.515", "Si 5.765 1.921 50.517", "Ni 3.840 5.771 51.781", "Si 5.765 5.771 53.204", "Si 3.840 7.696 53.204", "Ni 1.915 3.846 54.531", "Si 3.840 7.689 45.272", "Si 1.915 1.921 45.265", "Ni 7.689 5.771 46.588", "Si 1.915 5.771 47.899", "Si 7.689 7.696 47.899", "Ni 5.765 3.843 49.179", "Si 7.689 3.844 50.515", "Si 5.765 5.771 50.514", "Ni 3.840 1.921 51.784", "Si 5.765 1.921 53.204", "Si 3.840 3.846 53.204", "Ni 1.915 7.695 54.531"], "doped": ["Si 1.605 5.766 7.804", "Si 1.954 7.692 9.087", "Si 3.874 3.844 10.448", "Si 3.836 5.770 11.807", "Si 5.761 1.922 13.167", "Si 5.764 3.847 14.528", "Si 7.688 7.699 15.889", "Si 7.688 1.925 17.251", "Si 1.605 1.918 7.802", "Si 1.954 3.842 9.089", "Si 3.874 7.694 10.447", "Si 3.837 1.920 11.807", "Si 5.761 5.772 13.167", "Si 5.764 7.697 14.528", "Si 7.688 3.848 15.889", "Si 7.688 5.774 17.249", "Si 5.455 5.767 7.802", "Si 5.803 7.692 9.087", "Si 0.025 3.845 10.448", "Si 7.686 5.770 11.807", "Si 1.912 1.922 13.167", "Si 1.914 3.847 14.528", "Si 3.839 7.699 15.889", "Si 3.838 1.925 17.250", "Si 5.455 1.919 7.804", "Si 5.803 3.843 9.090", "Si 0.024 7.694 10.446", "Si 7.686 1.920 11.806", "Si 1.912 5.772 13.168", "Si 1.914 7.697 14.528", "Si 3.839 3.849 15.889", "Si 3.838 5.774 17.249", "H 0.132 5.765 7.604", "H 2.170 5.764 6.430", "H 2.172 1.920 6.429", "H 0.132 1.916 7.600", "H 3.982 5.768 7.598", "H 6.023 5.765 6.430", "H 3.982 1.919 7.602", "H 6.021 1.920 6.430", "Si 1.913 5.776 18.610", "Si 1.913 7.700 19.972", "Si 3.838 3.855 21.333", "Si 3.837 5.778 22.698", "Si 5.762 1.932 24.051", "Si 5.762 3.852 25.417", "Si 7.687 0.015 26.777", "Si 7.686 1.932 28.155", "Si 1.913 5.787 29.482", "Si 1.915 7.691 30.864", "Si 3.840 3.883 32.221", "Si 1.913 1.926 18.612", "Si 1.913 3.853 19.972", "Si 3.838 7.701 21.334", "Si 3.837 1.929 22.691", "Si 5.763 5.780 24.059", "Si 5.762 7.710 25.416", "Si 7.686 3.851 26.780", "Si 7.687 5.784 28.126", "Si 1.915 1.934 29.519", "Si 1.916 3.880 30.858", "Si 3.835 7.684 32.235", "Si 5.763 5.776 18.610", "Si 5.762 7.700 19.972", "Si 7.687 3.855 21.332", "Si 7.687 5.779 22.696", "Si 1.912 1.932 24.050", "Si 1.911 3.851 25.417", "Si 3.836 0.015 26.774", "Si 3.837 1.933 28.149", "Si 5.759 5.788 29.476", "Si 5.755 7.686 30.864", "Si 7.684 3.881 32.206", "Si 5.763 1.926 18.612", "Si 5.762 3.853 19.972", "Si 7.687 7.702 21.333", "Si 7.687 1.930 22.690", "Si 1.911 5.780 24.060", "Si 1.911 7.711 25.415", "Si 3.836 3.852 26.777", "Si 3.835 5.785 28.122", "Si 5.758 1.933 29.520", "Si 5.757 3.885 30.852", "Si 7.684 7.699 32.217", "Si 3.836 5.775 33.648", "Si 5.759 1.942 34.883", "Si 5.833 3.794 36.327", "Si 7.731 0.664 37.570", "Si 3.848 1.940 33.533", "Si 5.781 5.784 35.010", "Si 5.835 0.078 36.298", "Si 7.687 3.006 37.578", "Si 7.681 5.786 33.611", "Si 1.908 1.948 34.830", "Si 1.823 3.756 36.322", "Si 3.857 0.790 37.476", "Si 7.670 1.947 33.526", "Si 1.884 5.773 35.014", "Si 1.873 0.111 36.264", "Si 3.826 2.996 37.493", "La 3.777 -1.931 37.642", "Si 3.783 7.780 39.938", "Si 1.920 1.785 39.996", "Ni 7.690 5.794 41.262", "Si 1.927 5.768 42.543", "Si 7.681 7.678 42.634", "Ni 5.762 3.871 43.911", "Ni 1.905 3.670 38.718", "Si 3.853 3.772 39.999", "Si 1.827 5.748 39.842", "Ni 7.691 1.911 41.366", "Si 1.918 1.920 42.628", "Si 7.697 3.862 42.616", "Ni 5.756 7.663 43.945", "Ni 5.790 0.006 38.706", "Si 7.793 7.726 39.908", "Si 5.777 1.870 40.022", "Ni 3.830 5.788 41.200", "Si 5.748 5.784 42.529", "Si 3.847 7.662 42.609", "Ni 1.920 3.869 43.926", "Ni 5.765 3.708 38.670", "Si 7.673 3.809 39.980", "Si 5.837 5.713 39.844", "Ni 3.853 1.920 41.367", "Si 5.773 1.903 42.633", "Si 3.834 3.880 42.605", "Ni 1.923 7.667 43.934", "Si 7.689 3.858 45.245", "Si 5.763 5.763 45.270", "Ni 3.840 1.921 46.548", "Si 5.766 1.920 47.876", "Si 3.840 3.838 47.889", "Ni 1.914 0.001 49.166", "Si 3.840 7.698 50.508", "Si 1.915 1.918 50.513", "Ni 7.690 5.771 51.780", "Si 1.915 5.771 53.204", "Si 7.689 7.696 53.204", "Ni 5.765 3.846 54.531", "Si 7.691 7.675 45.250", "Si 5.759 1.920 45.234", "Ni 3.839 5.761 46.582", "Si 5.766 5.766 47.890", "Si 3.840 7.696 47.884", "Ni 1.913 3.837 49.169", "Si 3.839 3.841 50.510", "Si 1.914 5.769 50.506", "Ni 7.689 1.920 51.787", "Si 1.915 1.921 53.204", "Si 7.689 3.846 53.204", "Ni 5.765 7.695 54.531", "Si 3.842 3.854 45.252", "Si 1.918 5.768 45.267", "Ni 7.688 1.918 46.535", "Si 1.912 1.920 47.876", "Si 7.689 3.836 47.884", "Ni 5.766 0.000 49.165", "Si 7.689 7.698 50.509", "Si 5.765 1.918 50.513", "Ni 3.840 5.770 51.778", "Si 5.765 5.771 53.204", "Si 3.840 7.696 53.204", "Ni 1.915 3.846 54.531", "Si 3.839 7.677 45.260", "Si 1.919 1.919 45.232", "Ni 7.691 5.764 46.577", "Si 1.914 5.766 47.892", "Si 7.690 7.697 47.881", "Ni 5.766 3.837 49.169", "Si 7.689 3.842 50.512", "Si 5.766 5.769 50.507", "Ni 3.841 1.920 51.786", "Si 5.765 1.921 53.204", "Si 3.840 3.846 53.204", "Ni 1.915 7.695 54.531"]}, "notes_on_the_results": {"warnings": ["At the interface r²SCAN puts La 0.74 eV lower as an interstitial, so the main values aren't those of its lowest site.", "In r²SCAN the Fermi level of the doped cell lies at or past a band edge of Si. Carriers then limit the shift, which depends on the method's gap and the slab's thickness.", "In HSE06 the Fermi level of the doped cell lies at or past a band edge of Si. Carriers then limit the shift, which depends on the method's gap and the slab's thickness.", "The cell is so narrow that on a main site, in r²SCAN, La presses one of its neighbours to 2.36 Å from one of its copy's, against 3.84 Å in the clean cell. So the results may be far from a lone dopant's.", "Inside NiSi₂, r²SCAN puts La 0.58 eV lower in place of Si, so the main value from there isn't counted from its lowest site.", "In r²SCAN the segregation energy from NiSi₂ changes by −2.17 eV at the lower density, so the main value isn't a lone dopant's."]}, "run_times": ["r²SCAN relaxation in our DFT code, 25 runs (176 to 352 atoms): 147 to 1,246 s each on 16 vCPUs (AMD EPYC, Intel Xeon).", "search of the dopant's sites with the learned potential PET-MAD (176 atoms): 722 s on 16 vCPUs (AMD EPYC).", "r²SCAN single point in our DFT code, 17 runs (2 to 352 atoms): 3 to 677 s each on 16 vCPUs (AMD EPYC).", "HSE06 single point in our DFT code, 4 runs (176 to 177 atoms): 505 to 759 s each on 60 vCPUs (AMD EPYC, Intel Xeon).", "HSE06 single point in our DFT code, 4 runs (176 to 177 atoms): 366 to 546 s each on 32 vCPUs (AMD EPYC).", "HSE06 single point in our DFT code (2 atoms): 7 s on 16 vCPUs (AMD EPYC).", "HSE06 single point in our DFT code (3 atoms): 24 s on 16 vCPUs (AMD EPYC).", "r²SCAN single point in our DFT code, 2 runs (352 atoms): 354 to 412 s each on 32 vCPUs (AMD EPYC).", "r²SCAN band edges of a bulk crystal in our DFT code, 2 runs (2 atoms): 5 s each on 16 vCPUs (AMD EPYC).", "HSE06 band edges of a bulk crystal in our DFT code (2 atoms): 7 s on 16 vCPUs (AMD EPYC)."]}